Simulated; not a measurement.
{"formula": "YH2", "space_group": "Fm-3m", "property": "relaxed structure and ground state", "method": {"name": "revPBE+D3", "program": "dft", "in_general": "The crystal is relaxed with density functional theory in a plane-wave PAW code, using revPBE+D3, with spin. That is revPBE, a GGA functional, with the D3(BJ) correction for dispersion forces. DFT starts from a learned potential's guess (PET-MAD or PET-OMat) where that lies near the starting structure, and from the starting structure too where the guess goes far. A few collinear magnetic orders are tried wherever a moment survives, and the relaxation keeps the starting symmetry unless such an order lowers it. All this is at 0 K, for perfectly ordered crystals, without zero-point energy, spin–orbit coupling or a Hubbard U."}, "structure": {"cell": {"a": 5.132}, "sites": [["Y", "4a", 0, 0, 0], ["H", "8c", 0.25, 0.25, 0.25]], "relaxed_in": "revPBE+D3", "starting_structure": "a measured one from the Crystallography Open Database", "before_relaxation": {"space_group": "Fm-3m", "cell": {"a": 5.199}, "sites": [["Y", "4a", 0, 0, 0], ["H", "8c", 0.25, 0.25, 0.25]]}}, "values": {"volume_Å3_per_atom": 11.26, "density_g_per_cm3": 4.47, "formation_energy_eV_per_atom": -0.767, "band_gap_eV": 0.0, "magnetic_order": "none"}, "measured": ["Measured at an unlisted temperature: a = 5.199 Å (Wyckoff, Crystal Structures, volume 1, 1963; COD 9009050). The relaxed volume is 3.8% smaller."], "notes_on_the_results": {"notes": ["Relaxed YH₂: space group Fm-3m, 3 atoms in the primitive cell, 11.26 Å³ per atom, 4.47 g/cm³", "Neighbours: Y has 8 H at 2.22 Å and 12 Y at 3.63 Å [YH₈ cube]. H has 4 Y at 2.22 Å.", "Formation energy: −0.767 eV per atom, from hcp Y (space group P6_3/mmc) and H₂ molecules.", "Magnetism: no moments. No lower state came from starting with parallel spins.", "Band gap (revPBE+D3): none, so it is a metal. The density of states at the Fermi level, averaged over about 0.1 eV, is 0.23 per eV per atom."]}, "run_times": {"this_calculation": ["The learned potential PET-MAD, first guess at the structure, which DFT may not use (3 atoms): 15 s on 4 vCPUs (Intel Xeon).", "revPBE+D3 single point, 4 runs (3 atoms): from 4 s (6×6×6 k-mesh, spin-polarised) to 7 s (10×10×10 k-mesh, spin-polarised, light settings) on 4 vCPUs, summing to 19 s.", "revPBE+D3 relaxation, 2 runs (3 atoms, 5 steps): 5 s (1,024 k-points) and 8 s (18×18×18 k-mesh) on 4 vCPUs.", "revPBE+D3 single point with band energies (3 atoms, 11×11×11 k-mesh, bands at 199 k-points): 5 s on 4 vCPUs (AMD EPYC).", "s-dftd3, D3 dispersion energies at several volumes (3 atoms): 1 s on 4 vCPUs (Intel Xeon).", "Together these used 3.5 vCPU-minutes."]}}